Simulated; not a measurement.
{"formula": "Bi2SiO5", "space_group": "Cmc2_1", "property": "core-level binding energy in X-ray photoemission", "of": {"line": "Si 2p3/2"}, "method": {"name": "HSE06 without the valence electrons' spin–orbit coupling, with a core electron taken out of one atom in a supercell of 64 atoms, and the valence electrons relaxed (ΔSCF)", "program": "dft", "known_error": "In our tests without moments, this calculation in HSE06 missed 25 measured lines of B to Ti by 0.45 eV on average, mostly on the low side."}, "notes": ["The hole leaves the supercell charged. The DFT code adds 0.47 eV for its periodic images, with the electrons' permittivity of 4.2 to 4.8 that it gives in r²SCAN.", "Counted from the valence band's top, an energy tells as much of that top as of the atom's charge, and a spectrum that is counted from the Fermi level would lie higher.", "The energies are the calculation's own, with no measured line to set their scale. In the supercell, the DFT code's search for a lower state of the electrons was off. Satellites, vibrations and surfaces are left out.", "The remaining notes are on the crystal's structure and ground state.", "With spin–orbit coupling a gap in r²SCAN is usually too narrow, so it needn't be nearer the real one than the gap without."], "structure": {"cell": {"a": 15.236, "b": 5.49, "c": 5.34}, "sites": [["Bi", "8b", 0.1654, 0.2186, 0], ["Si", "4a", 0, 0.3223, 0.4382], ["O", "4a", 0, 0.4777, 0.7036], ["O", "8b", 0.0909, 0.1741, 0.4179], ["O", "8b", 0.2512, 0.4864, 0.2248]], "relaxed_in": "r²SCAN", "starting_structure": "a calculated one from the Materials Project"}, "values": {"binding_energy_from_the_valence_band_top_eV": 99.26, "counted_from": "the valence band's top"}, "ground_state": {"method": "r²SCAN", "program": "dft", "energy_above_hull_meV_per_atom": 11, "magnetic_order": "none"}, "notes_on_the_results": {"notes": ["The same calculation in plain r²SCAN gives 101.54 eV. Part of that difference is the core's own, and alike in all of the element's crystals.", "The remaining notes are on the crystal's structure and ground state.", "Without spin–orbit coupling, a wide gap in r²SCAN of an oxide of Bi is typically within about 10% of the measured edge of absorption."]}, "run_times": {"this_property": ["HSE06 single point (16 atoms, 24 k-points): 17 s on 16 vCPUs (AMD EPYC).", "r²SCAN DFPT permittivity and Born charges with their ground state (16 atoms, 36 k-points, 36-point k-mesh for the density and further k-points of its own for the field's response): 9 s on 16 vCPUs (AMD EPYC).", "pydefect, image-charge correction: 2 s on 4 vCPUs (AMD EPYC).", "HSE06 ΔSCF core-level binding energy from a ground state and a spin-polarised core-hole run (64 atoms, 6 k-points): 13 min on 32 vCPUs (AMD EPYC).", "r²SCAN single point (16 atoms, 24 k-points): 8 s on 4 vCPUs (AMD EPYC).", "r²SCAN ΔSCF core-level binding energy from a ground state and a spin-polarised core-hole run (64 atoms, 6 k-points): 60 s on 16 vCPUs (AMD EPYC).", "Together these used 7.1 vCPU-hours."]}}